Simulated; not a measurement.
{"formula": "Ba2ZnF6", "space_group": "P2_1/c", "property": "refractive index and optical absorption", "method": {"name": "r²SCAN by independent particles, moved to HSE06's gap, without excitons, local fields, phonons or spin–orbit coupling", "program": "dft", "known_error": "In our tests on 54 crystals with direct gaps over 1.2 eV, it missed the refractive index measured below the gap by 3% on average, while Abbe numbers were about a quarter too high, and absorption near the edge was often only half the measured."}, "notes": ["The onsets rest on HSE06's gap, which is too narrow in such halides, and leave out excitons, which lower a real edge and so take back part of that error. In our tests on five, that gap lay from 1.5 eV under the measured edge of absorption to 0.3 above it.", "The remaining notes are on the crystal's structure and ground state.", "The gap of a halide in r²SCAN is typically 25 to 35% too narrow, by our tests."], "caution": "The crystal's structure or ground state is in some doubt; see the notes after the results.", "structure": {"cell": {"a": 5.506, "b": 6.912, "c": 9.423, "beta": 121.16}, "sites": [["Ba", "4e", 0.2837, 0.0974, 0.7356], ["Zn", "2a", 0, 0, 0], ["F", "4e", 0.1484, 0.0366, 0.2415], ["F", "4e", 0.1956, 0.7296, 0.057], ["F", "4e", 0.3483, 0.1436, 0.0388]], "relaxed_in": "r²SCAN", "starting_structure": "a calculated one from the Alexandria database"}, "values": {"refractive_index_at_long_wavelengths": 1.5, "electronic_permittivity": 2.25, "refractive_index_at_589_nm": 1.51, "refractive_index_at_589_nm_by_polarisation": {"at 25° from a": 1.5, "at 56° from c": 1.51, "along b": 1.51}, "birefringence_at_long_wavelengths": 0.018, "birefringence_at_589_nm": 0.019, "abbe_number": 93, "onset_of_direct_absorption_at_1_per_μm_eV": 8.91, "onset_above_band_gap_eV": 1.12, "onset_of_direct_absorption_at_10_per_μm_eV": 9.42, "direct_absorption_at_589_nm_per_μm": 0, "efficiency_of_an_ideal_solar_cell_0.5_μm_thick_by_direct_absorption_percent": 0.0}, "ground_state": {"method": "r²SCAN", "program": "dft", "energy_above_hull_meV_per_atom": 41, "magnetic_order": "none"}, "notes_on_the_results": {"notes": ["Every transition is moved up by 1.62 eV, which makes the least direct gap 7.79 eV, as in HSE06. That is also its band gap.", "The transition across r²SCAN's least direct gap, at Γ, is forbidden or nearly so: its Kane energy 2|p|²/m is under 0.01 eV. The first transition at that point whose mean Kane energy is 1 eV or more lies 1.12 eV higher.", "Direct absorption that is under 1 per μm, but can still matter in a thick piece, begins at the least direct gap of 7.79 eV.", "The polarisations' onsets lie close together: their spread, from where one reaches 1 per μm to where all do, is 0.06 eV.", "Up to 15 eV, the mean ε₂, smoothed by 0.1 eV, has a peak of 2.8 at 11.7 eV.", "The remaining notes are on the crystal's structure and ground state.", "The crystal lies 41 meV per atom above another structure of this formula, one built by analogy with a form of Ba₂CuF₆, in space group Cmce.", "Another structure of this formula, one from the Materials Project in space group I4/mmm, lies 36 meV per atom below the crystal."]}, "run_times": {"this_property": ["HSE06 single point with band energies (18 atoms, 24 k-points, bands at 4 k-points): 10 s on 16 vCPUs (AMD EPYC).", "r²SCAN single point with independent-particle optics (18 atoms, 60 k-points, 161 bands, k·p interpolation between the k-points): 2.3 min on 4 vCPUs (Intel Xeon).", "r²SCAN single point with independent-particle optics (18 atoms, 60 k-points, 1 k-point for the optics, 62 empty bands): 45 s on 4 vCPUs (Intel Xeon).", "Together these used 15 vCPU-minutes."]}}